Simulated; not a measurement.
{"series": "A molecule parts over two of the surface's atoms (the proton's relay: none; the surface: bare InAs(110); the atoms to which its halves are drawn: In and As)", "what_changes": "the etchant", "about": "These values are gathered from the members' own records, and the series may have further members that aren't given here. A pair of members is compared in the methods that have both. The methods disagree on it if two put it in opposite orders, each by more than any stated margin, and it's otherwise too close to tell if one is within that margin. Signs are counted likewise. A percentage is null where the mean size is within the margin. Agreement between methods doesn't show that they're right.", "quantities": [{"quantity": "the barrier from the lowest earlier minimum on the surface to the saddle, in eV", "methods_and_checks": ["Plane-wave PAW DFT on slabs in VASP 6.6.1, with no zero-point terms. A learned potential proposed the structures, r²SCAN+rVV10 converged them, and any other method is a single point on those. This sort of step hasn't been checked against measurements. Where 17 saddles from the same search were set against experiments, mostly for small molecules on silicon and metals, r²SCAN+rVV10's energy from the gas was off by 0.38 eV on average (70% of their mean size), and too low in 16. These checks, and any counts of repeated searches, are from calculations in our DFT code, another code. The quickest 26 of 28 steps that were searched afresh in both codes had the same sort of outcome, though in one a search found only a part of the path. Their r²SCAN+rVV10 barriers and other energies differed by a mean 0.018 eV (under 2%), and by at most 0.05 eV but for two reaction energies (0.13 and 0.28 eV), whose searches probably found different products. The other 2 weren't compared. RPBE has no dispersion term, so can put a state that dispersion binds, as it does a large adsorbed molecule, far too high. The methods' agreement is therefore also counted without it."], "members": [{"member": "HCl", "r²SCAN+rVV10": 0.01, "HSE06-D3(BJ)": 0.03, "rev-vdW-DF2": 0.01, "RPBE": 0.03}, {"member": "HF", "r²SCAN+rVV10": 0.45, "HSE06-D3(BJ)": 0.56, "rev-vdW-DF2": 0.39, "RPBE": 0.45}], "agreement": {"margin": 0.03, "all methods but RPBE": {"on_each_member's_sign": {"agree": 1, "disagree": 0, "too_close_to_tell": 1}, "on_each_pair's_order": {"agree": 1, "disagree": 0}}, "all methods": {"on_each_member's_sign": {"agree": 1, "disagree": 0, "too_close_to_tell": 1}, "on_each_pair's_order": {"agree": 1, "disagree": 0}}, "HSE06-D3(BJ) against r²SCAN+rVV10": {"on_each_member's_sign": {"agree": 1, "disagree": 0, "too_close_to_tell": 1}, "on_each_pair's_order": {"agree": 1, "disagree": 0}, "mean_difference": 0.065, "mean_absolute_difference_as_percent_of_the_mean_size": 28.3, "mean_absolute_difference_in_changes_between_members_as_percent_of_their_mean_size": 20.5}, "rev-vdW-DF2 against r²SCAN+rVV10": {"on_each_member's_sign": {"agree": 1, "disagree": 0, "too_close_to_tell": 1}, "on_each_pair's_order": {"agree": 1, "disagree": 0}, "mean_difference": -0.03, "mean_absolute_difference_as_percent_of_the_mean_size": 13.0, "mean_absolute_difference_in_changes_between_members_as_percent_of_their_mean_size": 13.6}, "RPBE against r²SCAN+rVV10": {"on_each_member's_sign": {"agree": 1, "disagree": 0, "too_close_to_tell": 1}, "on_each_pair's_order": {"agree": 1, "disagree": 0}, "mean_difference": 0.01, "mean_absolute_difference_as_percent_of_the_mean_size": 4.3, "mean_absolute_difference_in_changes_between_members_as_percent_of_their_mean_size": 4.5}}}, {"quantity": "the largest rise on the whole way from the reactants to the products, any desorption included, in eV", "methods_and_checks": ["Plane-wave PAW DFT on slabs in VASP 6.6.1, with no zero-point terms. A learned potential proposed the structures, r²SCAN+rVV10 converged them, and any other method is a single point on those. This sort of step hasn't been checked against measurements. Where 17 saddles from the same search were set against experiments, mostly for small molecules on silicon and metals, r²SCAN+rVV10's energy from the gas was off by 0.38 eV on average (70% of their mean size), and too low in 16. These checks, and any counts of repeated searches, are from calculations in our DFT code, another code. The quickest 26 of 28 steps that were searched afresh in both codes had the same sort of outcome, though in one a search found only a part of the path. Their r²SCAN+rVV10 barriers and other energies differed by a mean 0.018 eV (under 2%), and by at most 0.05 eV but for two reaction energies (0.13 and 0.28 eV), whose searches probably found different products. The other 2 weren't compared. RPBE has no dispersion term, so can put a state that dispersion binds, as it does a large adsorbed molecule, far too high. The methods' agreement is therefore also counted without it."], "members": [{"member": "HCl", "r²SCAN+rVV10": 0.01, "HSE06-D3(BJ)": 0.03, "rev-vdW-DF2": 0.01, "RPBE": 0.03}, {"member": "HF", "r²SCAN+rVV10": 0.45, "HSE06-D3(BJ)": 0.56, "rev-vdW-DF2": 0.39, "RPBE": 0.45}], "agreement": {"margin": 0.03, "all methods but RPBE": {"on_each_member's_sign": {"agree": 1, "disagree": 0, "too_close_to_tell": 1}, "on_each_pair's_order": {"agree": 1, "disagree": 0}}, "all methods": {"on_each_member's_sign": {"agree": 1, "disagree": 0, "too_close_to_tell": 1}, "on_each_pair's_order": {"agree": 1, "disagree": 0}}, "HSE06-D3(BJ) against r²SCAN+rVV10": {"on_each_member's_sign": {"agree": 1, "disagree": 0, "too_close_to_tell": 1}, "on_each_pair's_order": {"agree": 1, "disagree": 0}, "mean_difference": 0.065, "mean_absolute_difference_as_percent_of_the_mean_size": 28.3, "mean_absolute_difference_in_changes_between_members_as_percent_of_their_mean_size": 20.5}, "rev-vdW-DF2 against r²SCAN+rVV10": {"on_each_member's_sign": {"agree": 1, "disagree": 0, "too_close_to_tell": 1}, "on_each_pair's_order": {"agree": 1, "disagree": 0}, "mean_difference": -0.03, "mean_absolute_difference_as_percent_of_the_mean_size": 13.0, "mean_absolute_difference_in_changes_between_members_as_percent_of_their_mean_size": 13.6}, "RPBE against r²SCAN+rVV10": {"on_each_member's_sign": {"agree": 1, "disagree": 0, "too_close_to_tell": 1}, "on_each_pair's_order": {"agree": 1, "disagree": 0}, "mean_difference": 0.01, "mean_absolute_difference_as_percent_of_the_mean_size": 4.3, "mean_absolute_difference_in_changes_between_members_as_percent_of_their_mean_size": 4.5}}}, {"quantity": "the saddle's energy from the gas, in eV", "methods_and_checks": ["Plane-wave PAW DFT on slabs in VASP 6.6.1, with no zero-point terms. A learned potential proposed the structures, r²SCAN+rVV10 converged them, and any other method is a single point on those. This sort of step hasn't been checked against measurements. Where 17 saddles from the same search were set against experiments, mostly for small molecules on silicon and metals, r²SCAN+rVV10's energy from the gas was off by 0.38 eV on average (70% of their mean size), and too low in 16. These checks, and any counts of repeated searches, are from calculations in our DFT code, another code. The quickest 26 of 28 steps that were searched afresh in both codes had the same sort of outcome, though in one a search found only a part of the path. Their r²SCAN+rVV10 barriers and other energies differed by a mean 0.018 eV (under 2%), and by at most 0.05 eV but for two reaction energies (0.13 and 0.28 eV), whose searches probably found different products. The other 2 weren't compared. RPBE has no dispersion term, so can put a state that dispersion binds, as it does a large adsorbed molecule, far too high. The methods' agreement is therefore also counted without it."], "members": [{"member": "HCl", "r²SCAN+rVV10": -0.56, "HSE06-D3(BJ)": -0.54, "rev-vdW-DF2": -0.49, "RPBE": -0.07}, {"member": "HF", "r²SCAN+rVV10": -0.13, "HSE06-D3(BJ)": 0.06, "rev-vdW-DF2": -0.09, "RPBE": 0.21}], "agreement": {"margin": 0.03, "all methods but RPBE": {"on_each_member's_sign": {"agree": 1, "disagree": 1}, "on_each_pair's_order": {"agree": 1, "disagree": 0}}, "all methods": {"on_each_member's_sign": {"agree": 1, "disagree": 1}, "on_each_pair's_order": {"agree": 1, "disagree": 0}}, "HSE06-D3(BJ) against r²SCAN+rVV10": {"on_each_member's_sign": {"agree": 1, "disagree": 1}, "on_each_pair's_order": {"agree": 1, "disagree": 0}, "mean_difference": 0.105, "mean_absolute_difference_as_percent_of_the_mean_size": 30.4, "mean_absolute_difference_in_changes_between_members_as_percent_of_their_mean_size": 39.5}, "rev-vdW-DF2 against r²SCAN+rVV10": {"on_each_member's_sign": {"agree": 2, "disagree": 0}, "on_each_pair's_order": {"agree": 1, "disagree": 0}, "mean_difference": 0.055, "mean_absolute_difference_as_percent_of_the_mean_size": 15.9, "mean_absolute_difference_in_changes_between_members_as_percent_of_their_mean_size": 7.0}, "RPBE against r²SCAN+rVV10": {"on_each_member's_sign": {"agree": 1, "disagree": 1}, "on_each_pair's_order": {"agree": 1, "disagree": 0}, "mean_difference": 0.415, "mean_absolute_difference_as_percent_of_the_mean_size": 120.3, "mean_absolute_difference_in_changes_between_members_as_percent_of_their_mean_size": 34.9}}}, {"quantity": "the adsorption energy, in eV", "methods_and_checks": ["Plane-wave PAW DFT on slabs in VASP 6.6.1, with no zero-point terms. A learned potential proposed the structures, r²SCAN+rVV10 converged them, and any other method is a single point on those. This sort of step hasn't been checked against measurements. Where 17 saddles from the same search were set against experiments, mostly for small molecules on silicon and metals, r²SCAN+rVV10's energy from the gas was off by 0.38 eV on average (70% of their mean size), and too low in 16. These checks, and any counts of repeated searches, are from calculations in our DFT code, another code. The quickest 26 of 28 steps that were searched afresh in both codes had the same sort of outcome, though in one a search found only a part of the path. Their r²SCAN+rVV10 barriers and other energies differed by a mean 0.018 eV (under 2%), and by at most 0.05 eV but for two reaction energies (0.13 and 0.28 eV), whose searches probably found different products. The other 2 weren't compared. RPBE has no dispersion term, so can put a state that dispersion binds, as it does a large adsorbed molecule, far too high. The methods' agreement is therefore also counted without it."], "members": [{"member": "HCl", "r²SCAN+rVV10": -0.57, "HSE06-D3(BJ)": -0.57, "rev-vdW-DF2": -0.5, "RPBE": -0.1}, {"member": "HF", "r²SCAN+rVV10": -0.58, "HSE06-D3(BJ)": -0.5, "rev-vdW-DF2": -0.48, "RPBE": -0.24}], "agreement": {"margin": 0.03, "all methods but RPBE": {"on_each_member's_sign": {"agree": 2, "disagree": 0}, "on_each_pair's_order": {"agree": 0, "disagree": 0, "too_close_to_tell": 1}}, "all methods": {"on_each_member's_sign": {"agree": 2, "disagree": 0}, "on_each_pair's_order": {"agree": 0, "disagree": 1}}, "HSE06-D3(BJ) against r²SCAN+rVV10": {"on_each_member's_sign": {"agree": 2, "disagree": 0}, "on_each_pair's_order": {"agree": 0, "disagree": 0, "too_close_to_tell": 1}, "mean_difference": 0.04, "mean_absolute_difference_as_percent_of_the_mean_size": 7.0, "mean_absolute_difference_in_changes_between_members_as_percent_of_their_mean_size": null}, "rev-vdW-DF2 against r²SCAN+rVV10": {"on_each_member's_sign": {"agree": 2, "disagree": 0}, "on_each_pair's_order": {"agree": 0, "disagree": 0, "too_close_to_tell": 1}, "mean_difference": 0.085, "mean_absolute_difference_as_percent_of_the_mean_size": 14.8, "mean_absolute_difference_in_changes_between_members_as_percent_of_their_mean_size": null}, "RPBE against r²SCAN+rVV10": {"on_each_member's_sign": {"agree": 2, "disagree": 0}, "on_each_pair's_order": {"agree": 0, "disagree": 0, "too_close_to_tell": 1}, "mean_difference": 0.405, "mean_absolute_difference_as_percent_of_the_mean_size": 70.4, "mean_absolute_difference_in_changes_between_members_as_percent_of_their_mean_size": null}}}, {"quantity": "the reaction energy, in eV", "methods_and_checks": ["Plane-wave PAW DFT on slabs in VASP 6.6.1, with no zero-point terms. A learned potential proposed the structures, r²SCAN+rVV10 converged them, and any other method is a single point on those. This sort of step hasn't been checked against measurements. Where 17 saddles from the same search were set against experiments, mostly for small molecules on silicon and metals, r²SCAN+rVV10's energy from the gas was off by 0.38 eV on average (70% of their mean size), and too low in 16. These checks, and any counts of repeated searches, are from calculations in our DFT code, another code. The quickest 26 of 28 steps that were searched afresh in both codes had the same sort of outcome, though in one a search found only a part of the path. Their r²SCAN+rVV10 barriers and other energies differed by a mean 0.018 eV (under 2%), and by at most 0.05 eV but for two reaction energies (0.13 and 0.28 eV), whose searches probably found different products. The other 2 weren't compared. RPBE has no dispersion term, so can put a state that dispersion binds, as it does a large adsorbed molecule, far too high. The methods' agreement is therefore also counted without it."], "members": [{"member": "HCl", "note": "Its path ends as Cl (on 1 In) + H (on 1 As). It's to the lowest product found, which is at another bond or site than the path. The path's own is -1.03 eV in r²SCAN+rVV10.", "r²SCAN+rVV10": -1.21, "HSE06-D3(BJ)": -1.24, "rev-vdW-DF2": -1.07, "RPBE": -0.69}, {"member": "HF", "note": "Its path ends as F (on 1 In) + H (on 1 As). It's to the lowest product found, which is at another bond or site than the path. The path's own is -0.42 eV in r²SCAN+rVV10.", "r²SCAN+rVV10": -0.61, "HSE06-D3(BJ)": -0.51, "rev-vdW-DF2": -0.5, "RPBE": -0.27}], "agreement": {"margin": 0.03, "all methods but RPBE": {"on_each_member's_sign": {"agree": 2, "disagree": 0}, "on_each_pair's_order": {"agree": 1, "disagree": 0}}, "all methods": {"on_each_member's_sign": {"agree": 2, "disagree": 0}, "on_each_pair's_order": {"agree": 1, "disagree": 0}}, "HSE06-D3(BJ) against r²SCAN+rVV10": {"on_each_member's_sign": {"agree": 2, "disagree": 0}, "on_each_pair's_order": {"agree": 1, "disagree": 0}, "mean_difference": 0.035, "mean_absolute_difference_as_percent_of_the_mean_size": 7.1, "mean_absolute_difference_in_changes_between_members_as_percent_of_their_mean_size": 21.7}, "rev-vdW-DF2 against r²SCAN+rVV10": {"on_each_member's_sign": {"agree": 2, "disagree": 0}, "on_each_pair's_order": {"agree": 1, "disagree": 0}, "mean_difference": 0.125, "mean_absolute_difference_as_percent_of_the_mean_size": 13.7, "mean_absolute_difference_in_changes_between_members_as_percent_of_their_mean_size": 5.0}, "RPBE against r²SCAN+rVV10": {"on_each_member's_sign": {"agree": 2, "disagree": 0}, "on_each_pair's_order": {"agree": 1, "disagree": 0}, "mean_difference": 0.43, "mean_absolute_difference_as_percent_of_the_mean_size": 47.3, "mean_absolute_difference_in_changes_between_members_as_percent_of_their_mean_size": 30.0}}}]}